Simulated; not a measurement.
{"formula": "CsBiHgTe3", "space_group": "Cmcm", "property": "Bader charges", "method": {"name": "r²SCAN+rVV10, with Bader's analysis of the density", "program": "our DFT code", "known_error": "In our tests on over 100 crystals, our DFT code's and VASP's mean charges of an element differed by 0.01 e in the median, and by about 0.3 e at most, in perchlorates, where our DFT code's match a calculation with all the electrons."}, "notes": ["Sites are numbered by element in the order of the structure's list, and are given only where an element's atoms differ by 0.05 e or more.", "A Bader charge is not an oxidation state: in a salt it's usually smaller, and in an alloy it also counts how the atoms share the space.", "Our own script averages the atoms' charges, and gives any maximum of the density on a bond between two like atoms of a non-metal or metalloid to those atoms.", "The values leave out spin–orbit coupling.", "The remaining notes are on the crystal's structure and ground state.", "The ground state's two gaps alone don't show whether spin–orbit coupling has inverted the bands.", "Without spin–orbit coupling, the gap in r²SCAN+rVV10 of a compound of Pb, Bi or Po can be far wider than the real one, as it is in PbTe and Bi₂Te₃.", "With spin–orbit coupling a gap in r²SCAN+rVV10 is usually too narrow, unless the bands are inverted, so it needn't be nearer the real one than the gap without."], "structure": {"cell": {"a": 4.577, "b": 16.435, "c": 11.883}, "sites": [["Cs", "4c", 0, 0.2509, 0.25], ["Bi", "4a", 0, 0, 0], ["Hg", "4c", 0, 0.5495, 0.25], ["Te", "4c", 0, 0.9383, 0.25], ["Te", "8f", 0, 0.3705, 0.5408]], "relaxed_in": "r²SCAN+rVV10", "starting_structure": "a calculated one, made by putting other elements into a structure from the Materials Project or the Crystallography Open Database and relaxing it with the learned potential PET-OMat"}, "values": {"mean_charges_e": {"Cs": 0.77, "Bi": 0.88, "Hg": 0.08, "Te": -0.58}, "charges_of_unlike_sites_e": {"Te1": -0.54, "Te2": -0.6}, "mean_basin_volumes_Å3": {"Cs": 38.8, "Bi": 25.9, "Hg": 26.8, "Te": 44.0}}, "ground_state": {"method": "r²SCAN+rVV10", "program": "our DFT code", "energy_above_hull_meV_per_atom": 0, "magnetic_order": "none"}, "run_times": {"this_property": ["Our DFT code, r²SCAN+rVV10 single point with Bader charges (12 atoms, 96 k-points): 28 s on 4 vCPUs (AMD EPYC)."]}}